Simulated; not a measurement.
{"formula": "LaMn3Rh4O12", "space_group": "Im-3", "property": "thermal expansion", "method": {"name": "harmonic phonons by finite displacements in r²SCAN+U", "program": "Our DFT code for the forces and phonopy 4.13 for the interpolation, with our own scripts for the force constants and sums", "known_error": "In our tests of r²SCAN, 11 of 136 crystals with a measured structure had an imaginary mode, and in 7 crystals whose lowest mode was at 20i to 73i cm⁻¹, VASP's lay within 9 cm⁻¹ of it."}, "notes": ["The remaining notes are on the crystal's structure and ground state.", "In our tests on oxides, the gap in r²SCAN with a U missed measured ones by 0.5 eV on average, and was about as often too wide as too narrow.", "r²SCAN+U can choose the wrong magnetic order, or give one to a crystal that really has none."], "caution": "Some of these results are doubtful; see the notes after them.", "values": {"mean_linear_expansion_at_300_K_1e-6_per_K": null}, "structure": {"cell": {"a": 7.531}, "sites": [["La", "2a", 0, 0, 0], ["Mn", "6b", 0, 0.5, 0.5], ["Rh", "8c", 0.25, 0.25, 0.25], ["O", "24g", 0, 0.1722, 0.3127]], "relaxed_in": "r²SCAN+U (U = 1.7 eV on Mn)", "starting_structure": "a calculated one from the Open Quantum Materials Database"}, "ground_state": {"method": "r²SCAN+U", "program": "our DFT code", "energy_above_hull_meV_per_atom": 0, "magnetic_order": "antiferromagnetic"}, "notes_on_the_results": {"notes": ["No expansion was calculated, since the quasi-harmonic approximation needs every phonon to be real.", "There are imaginary modes at 2 of the 3 wavevectors that were calculated. The lowest calculated mode is 84i cm⁻¹ at N. It has 96% of its kinetic energy on O. O moves furthest. So the crystal would distort at 0 K, unless zero-point motion prevents it. Heat can make such a structure stable, which harmonic phonons can't show."]}, "run_times": {"this_property": ["Our DFT code, r²SCAN+U single point, 30 runs (spin-polarised): from 42 s (40 atoms, 128 k-points) to 14 min (80 atoms, 64 k-points) on 16 vCPUs (Intel Xeon), summing to 3.6 h.", "Our DFT code, PBEsol+U single point, 4 runs (40 atoms, spin-polarised): from 14 s (3×3×3 k-mesh) to 62 s (5×5×5 k-mesh) on 4 vCPUs, summing to 2.5 min.", "Our DFT code, PBEsol+U search for the lowest filling of the orbitals (40 atoms, 2×2×2 k-mesh, spin-polarised, light settings): 36 s on 4 vCPUs (Intel Xeon Platinum 8259CL).", "Our DFT code, PBEsol+U relaxation (40 atoms, 54 k-points, spin-polarised, 6 steps): 1.7 min on 4 vCPUs (Intel Xeon Platinum 8488C).", "Our DFT code, PBEsol+U single point with band energies (40 atoms, 5×5×5 k-mesh, bands at 32 k-points, spin-polarised): 4 s on one H100 GPU.", "Our DFT code, PBEsol+U single point with band energies (40 atoms, 5×5×5 k-mesh, bands at 17 k-points, spin-polarised): 41 s on 4 vCPUs (AMD EPYC 9R45).", "Our DFT code, PBEsol+U DFPT permittivity and Born charges with their ground state (40 atoms, 5×5×5 k-mesh, 6×6×6 k-mesh for the field's response in a reduced basis, spin-polarised): 7.0 min on 32 vCPUs (Intel Xeon).", "phonopy, phonon spectrum and thermal properties from given force constants (20 atoms): 3 s on 4 vCPUs (AMD EPYC).", "phonopy, phonon density of states from given force constants (20 atoms): 2 s on 4 vCPUs (AMD EPYC).", "Together these used 62 vCPU-hours and 4 s of an H100."]}}